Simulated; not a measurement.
{"formula": "RbHg2InS4", "space_group": "I222", "property": "effective masses", "method": {"name": "r²SCAN+rVV10 without spin–orbit coupling or phonons, as the bare bands' conductivity masses, averaged over each edge's carriers at 300 K", "program": "The DFT code and BoltzTraP2 26.3.1", "known_error": "In our tests against HSE06 with spin–orbit coupling, r²SCAN's mean masses were 8% off for the electrons of 12 semiconductors and 13% off for the holes of nine, which were mostly too light."}, "notes": ["A carrier's mass is the harmonic mean over directions.", "The distance to the next band is the least at one k-point, among the states within 0.1 eV of the edge.", "Spin–orbit coupling on its heavy atoms can change the masses markedly.", "Coordinates of k are in the reciprocal axes of the conventional cell.", "The remaining notes are on the crystal's structure and ground state.", "The gap in r²SCAN+rVV10 is typically 20 to 30% too narrow, by our tests."], "values": {"electron_mass_mₑ": 0.31, "electron_masses_by_direction_mₑ": {"along a": 0.22, "along b": 0.33, "along c": 0.5}, "electron_density_of_states_mass_mₑ": 0.33, "effective_density_of_conduction_states_at_300_K_per_cm3": 4.7e+18, "conduction_bottom_at": "Γ", "distance_to_the_next_conduction_band_eV": 2.16, "hole_mass_mₑ": 2.1, "hole_masses_by_direction_mₑ": {"along b": 1.4, "along a": 2.0, "along c": 6.1}, "hole_density_of_states_mass_mₑ": 4.0, "effective_density_of_valence_states_at_300_K_per_cm3": 2e+20, "valence_top_at": "near k = (0.5, 0, 0.01)", "distance_to_the_next_valence_band_eV": 0.13}, "structure": {"cell": {"a": 6.673, "b": 7.804, "c": 8.542}, "sites": [["Rb", "2a", 0, 0, 0], ["Hg", "4j", 0, 0.5, 0.1835], ["In", "2c", 0, 0, 0.5], ["S", "8k", 0.2173, 0.181, 0.3316]], "relaxed_in": "r²SCAN+rVV10", "starting_structure": "a calculated one from the Alexandria database"}, "ground_state": {"method": "r²SCAN+rVV10", "program": "dft", "energy_above_hull_meV_per_atom": 14, "magnetic_order": "none"}, "run_times": {"this_property": ["r²SCAN+rVV10 single point with band energies, 2 runs (8 atoms, 45 k-points): 8 s (bands at 1 k-point) and 15 s (bands at 46 k-points) on 4 vCPUs (Intel Xeon).", "r²SCAN+rVV10 single point with band energies, 5 runs (8 atoms, 45 k-points): from 6 s (bands at 81 k-points) to 22 s (bands at 320 k-points) on 16 vCPUs (AMD EPYC), summing to 68 s.", "BoltzTraP2, band interpolation and Boltzmann transport (8 atoms, 5 bands, 597 irreducible k-points): 17 s on 4 vCPUs (Intel Xeon).", "Together these used 21 vCPU-minutes."]}}